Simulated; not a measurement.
{"formula": "Ba8Au2P", "space_group": "C2/m", "property": "electric field gradients and quadrupole couplings", "method": {"name": "r²SCAN", "program": "dft", "known_error": "In our tests on 74 crystals, none a known magnet or with a U, 83 quadrupole couplings lay typically 10% from the measured ones, but small ones can be far off, and in four salts with nearly degenerate d orbitals Fe's Mössbauer splittings were mostly 1.6 to 3 times too large."}, "notes": ["Spin–orbit coupling is left out, which can move the gradients at and beside Au. In our tests it moved some heavy elements' by next to nothing, and Bi's in Bi₂Se₃ by over half.", "The gradients are those of the magnetic state, whose order, uneven filling of the orbitals or slight distortion can give a site a gradient or an asymmetry that the structure's symmetry forbids."], "caution": "Some of these results are doubtful; see the notes after them.", "values": {"sites": null}, "structure": {"cell": {"a": 13.951, "b": 10.352, "c": 8.027, "beta": 107.23}, "sites": [["Ba", "4i", 0.1428, 0, 0.7666], ["Ba", "4i", 0.4287, 0, 0.2441], ["Ba", "8j", 0.1402, 0.2035, 0.2565], ["Au", "4i", 0.312, 0, 0.5387], ["P", "2a", 0, 0, 0]], "relaxed_in": "r²SCAN", "starting_structure": "a calculated one from the Alexandria database"}, "ground_state": {"method": "r²SCAN", "program": "dft", "energy_above_hull_meV_per_atom": 54, "magnetic_order": "ferromagnetic", "kind_of_order_is_decided_in_this_method": false}, "notes_on_the_results": {"notes": ["The gradients are for atoms at rest. Vzz is the tensor's principal value of largest size, in 10²¹ V/m², and η its asymmetry. C_Q is the size of eQVzz/h, for ¹⁹⁷Au, which has spin 3/2 and Q = +547 mb (Stone, IAEA, INDC(NDS)-0833, 2021). A site's number counts its element's sites in the structure's order. None is given as a value, since a gradient at Au didn't settle.", "The gradient at Au didn't settle, since its Vzz of about −12.04 changes by 3.09 on a coarser mesh of k-points.", "Vzz at other sites: Ba1 −17.2, Ba2 −3.03, Ba3 −12.7, P +0.88. Vzz at Ba2 is unsure, since it changes much with the k-points.", "At another element's site that isn't called unsure, a coarser mesh of k-points may change the gradient by up to a quarter, or by 0.04 × 10²¹ V/m² where it is small.", "The remaining notes are on the crystal's structure and ground state.", "The magnetic order is undecided, since the lowest states are too close to rank with confidence. DFT often gives a metal weak moments that the real one lacks, so this one's may not be real."]}, "run_times": {"this_property": ["r²SCAN single point with electric field gradients (11 atoms, 336 k-points, spin-polarised, 800 eV cutoff): 22 min on 16 vCPUs (AMD EPYC).", "r²SCAN single point with electric field gradients (11 atoms, 175 k-points, spin-polarised, 800 eV cutoff): 19 min on 32 vCPUs (AMD EPYC).", "Together these used 16 vCPU-hours."]}}